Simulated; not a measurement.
{"formula": "Cs2SbBr5", "space_group": "I4mm", "property": "band gap", "method": {"name": "HSE06, without phonons or spin–orbit coupling, but for the values that name the coupling", "program": "dft", "known_error": "In our tests on 31 oxides and halides of Zn, Cd, Ga, In, Ge, Sn or Sb, HSE06's gap was nearly always narrower than the measured one, by 0.55 eV on average."}, "notes": ["The change that spin–orbit coupling makes to the gap is from HSE06 made self-consistent with it.", "Coordinates of k are in the reciprocal axes of the conventional cell."], "values": {"band_gap_eV": 3.31, "gap_type": "indirect", "valence_top_at": "zone-boundary point k = (0.5, 0.5, 0.5)", "conduction_bottom_at": "Γ", "least_direct_gap_eV": 3.66, "least_direct_gap_at": "zone-boundary point k = (0.5, 0, 0.5)", "band_gap_with_spin_orbit_eV": 3.23, "least_direct_gap_with_spin_orbit_eV": 3.58}, "structure": {"cell": {"a": 8.024, "c": 9.721}, "sites": [["Cs", "4b", 0, 0.5, 0], ["Sb", "2a", 0, 0, 0.2574], ["Br", "2a", 0, 0, 0.9972], ["Br", "8c", 0.2459, 0.2459, 0.2488]], "relaxed_in": "r²SCAN+rVV10", "starting_structure": "a calculated one from the Alexandria database"}, "ground_state": {"method": "r²SCAN+rVV10", "program": "dft", "energy_above_hull_meV_per_atom": 27, "band_gap_eV": 2.73, "band_gap_with_spin_orbit_eV": 2.66, "magnetic_order": "none"}, "run_times": {"this_property": ["HSE06 single point with band energies, 2 runs (8 atoms): 10 s (16 k-points, bands at 2 k-points) and 16 s (3×3×3 k-mesh, bands at 4 k-points) on 16 vCPUs (AMD EPYC).", "HSE06+SOC single point with band energies (8 atoms, 16 k-points, bands at 2 k-points): 70 s on 16 vCPUs (AMD EPYC).", "Together these used 26 vCPU-minutes."]}}